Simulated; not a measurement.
{"formula": "Ba2CdGe2O7", "space_group": "P-42_1m", "property": "effective masses", "method": {"name": "r²SCAN without spin–orbit coupling or phonons, as the bare bands' conductivity masses, averaged over each edge's carriers at 300 K", "program": "The DFT code and BoltzTraP2 26.3.1", "known_error": "We have no test on bands as narrow as its holes', whose masses depend strongly on the functional, and whose real carriers often hop as small polarons, while in our tests the electrons' masses of 12 semiconductors were 8% off HSE06's."}, "notes": ["A carrier's mass is the harmonic mean over directions.", "The distance to the next band is the least at one k-point, among the states within 0.1 eV of the edge.", "The remaining notes are on the crystal's structure and ground state.", "The gap in r²SCAN is typically 20 to 30% too narrow, by our tests."], "values": {"electron_mass_mₑ": 0.41, "electron_masses_by_direction_mₑ": {"in the ab plane": 0.38, "along c": 0.46}, "electron_density_of_states_mass_mₑ": 0.4, "effective_density_of_conduction_states_at_300_K_per_cm3": 6.4e+18, "conduction_bottom_at": "Γ", "distance_to_the_next_conduction_band_eV": 2.0, "hole_mass_mₑ": 4.3, "hole_masses_by_direction_mₑ": {"in the ab plane": 6.1, "along c": 2.7}, "hole_density_of_states_mass_mₑ": 3.9, "effective_density_of_valence_states_at_300_K_per_cm3": 2e+20, "valence_top_at": "Z", "distance_to_the_next_valence_band_eV": 0.0}, "structure": {"cell": {"a": 8.661, "c": 5.537}, "sites": [["Ba", "4e", 0.1656, 0.6656, 0.4935], ["Cd", "2a", 0, 0, 0], ["Ge", "4e", 0.3626, 0.8626, 0.0531], ["O", "2c", 0, 0.5, 0.8338], ["O", "4e", 0.3601, 0.8601, 0.7419], ["O", "8f", 0.0773, 0.1963, 0.7904]], "relaxed_in": "r²SCAN", "starting_structure": "a calculated one from the Materials Project"}, "ground_state": {"method": "r²SCAN", "program": "dft", "energy_above_hull_meV_per_atom": 0, "magnetic_order": "none"}, "run_times": {"this_property": ["r²SCAN single point with band energies, 6 runs (24 atoms, 24 k-points): from 19 s (bands at 24 k-points) to 1.7 min (bands at 320 k-points) on 16 vCPUs, summing to 5.1 min.", "BoltzTraP2, band interpolation and Boltzmann transport (24 atoms, 11 bands, 234 irreducible k-points): 6 s on 4 vCPUs (AMD EPYC).", "Together these used 81 vCPU-minutes."]}}